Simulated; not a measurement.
{"formula": "KUCl5", "space_group": "C2/c", "property": "altermagnetism and spin splitting", "method": {"name": "r²SCAN+U (U = 1 eV on uranium)", "program": "dft", "known_error": "Its classing of a given order agreed with a second analysis for all 137 antiferromagnets in our tests, and r²SCAN overstated the largest splitting by 40% in the one metal that we set against photoemission (Yang et al., arXiv:2405.12575)."}, "notes": ["These values belong to the calculated collinear order, which may well not be the real one, and another order would have others.", "In the calculated order, spins are opposed in all of the U–U pairs at 5.35 Å and in none at 7.31 Å. The real crystal's pattern can be another.", "The remaining notes are on the crystal's structure and ground state.", "The moments on uranium are the spins alone, without the orbital moment, which opposes the spin and is usually as large or larger. The real moments on uranium, and their order, may be quite different, or they may vanish.", "In our tests on UO₂, CeO₂ and CeF₃, the gap in r²SCAN+U was about 1 to 3 eV too narrow (against the measured gaps in Chen and Kaltsoyannis, J. Phys. Chem. C 126, 11426, 2022; Lukens et al., Chemical Science, 2023; and Itoh et al., Journal of Luminescence, 2009).", "With spin–orbit coupling a gap in r²SCAN+U is usually too narrow, so it needn't be nearer the real one than the gap without.", "r²SCAN+U can choose the wrong magnetic order, or give one to a crystal that really has none."], "caution": "Some of these results are doubtful; see the notes after them.", "values": {"is_altermagnet": true, "largest_spin_moment_within_a_sphere_μB": 1.87, "wave_type": "d", "mean_splitting_in_the_top_1_eV_of_filled_states_eV": 0.004, "mean_splitting_in_the_bottom_1_eV_of_empty_states_eV": 0.006, "largest_splitting_in_those_filled_states_eV": 0.016, "is_clearly_below_other_sorts_of_order": false, "best_other_order_less_best_altermagnet_meV_per_magnetic_atom": 0.0}, "structure": {"cell": {"a": 11.988, "b": 8.353, "c": 10.701, "beta": 113.47}, "sites": [["K", "4e", 0, 0.4679, 0.25], ["U", "4a", 0, 0, 0], ["Cl", "4e", 0, 0.0781, 0.25], ["Cl", "8f", 0.0763, 0.2919, 0.9994], ["Cl", "8f", 0.2192, 0.1026, 0.6213]], "relaxed_in": "r²SCAN+U (U = 1 eV on uranium)", "starting_structure": "a calculated one from the Alexandria database"}, "ground_state": {"method": "r²SCAN+U", "program": "dft", "energy_above_hull_meV_per_atom": 28, "magnetic_order": "antiferromagnetic"}, "notes_on_the_results": {"notes": ["It is an altermagnet, of d-wave type. No translation or inversion takes one spin's atoms to the other's, but a twofold rotation does. So the two spins' bands are split, with a sign that changes across two surfaces through Γ. Of the orders that were searched, the best that isn't an altermagnet lies within 0.5 meV per U of it, which is too close to rank. That compares the best order of each sort on the structure and k-points of the search's rougher runs, and so leaves out what each gains by relaxing. An order that alternates from cell to cell is no altermagnet. For each of the 5 distinct ways to double the cell, the one that is most like this order was also run, with no atom moved from this order's own relaxed structure. The lowest of those, which alternates across the (100) planes, lies within 0.5 meV per U of it, which is too close to rank. The energy that is given for the best other order counts the lowest of the doubled cells too.", "The splittings leave out spin–orbit coupling, and are between each band and the same band of the other spin at its k-point. A mean splitting is over a mesh of 251 k-points that is skewed to keep off the planes where symmetry allows no splitting. The largest splitting found in the top 1 eV of the filled states is 0.016 eV, between −0.06 and −0.04 eV from the valence top, at the zone-boundary point k = (0.5, 0.5, −0.5). Bands are paired in order of energy, which understates a splitting where they cross. Here k is in the reciprocal axes of the conventional cell."]}, "run_times": {"this_property": ["r²SCAN+U single point with band energies (14 atoms, 75 k-points, bands at 125 k-points, spin-polarised): 2.1 min on 16 vCPUs (Intel Xeon).", "r²SCAN+U single point, 6 runs (spin-polarised): from 65 s (14 atoms, 4×4×4 k-mesh) to 3.1 min (28 atoms, 32 k-points) on 16 vCPUs, summing to 14 min.", "Together these used 4.4 vCPU-hours."]}}